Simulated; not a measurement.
{"series": "Adatoms on Ir(110)", "what_changes": "the adatom", "about": "These values are gathered from the members' own records, and the series may have further members that aren't given here. A pair of members is compared in the methods that have both. The methods disagree on it if two put it in opposite orders, each by more than any stated margin, and it's otherwise too close to tell if one is within that margin. Signs are counted likewise. A percentage is null where the mean size is within the margin. Agreement between methods doesn't show that they're right.", "quantities": [{"quantity": "barrier for hopping, in the easiest direction, in eV", "methods_and_checks": ["Plane-wave PAW in the DFT code. Sites and paths were searched on a learned potential that was corrected to each member's first method, and were converged in every semilocal one, while any hybrid's values are single points. A barrier for hopping is the highest saddle on the lowest route that was found from the adatom's lowest site to a copy of it, less that site's energy. On flat faces, mostly of metals, r²SCAN+rVV10's barriers have a median error of 26% against 87 measurements, which misses our mark of 20%."], "members": [{"member": "H", "note": "Its own record lists a doubt.", "PBEsol": 0.153, "r²SCAN+rVV10": 0.127, "RPBE": 0.122}, {"member": "B", "note": "Its own record lists a doubt.", "PBEsol": 0.527, "r²SCAN+rVV10": 0.602, "RPBE": 0.604}, {"member": "C", "note": "Its own record lists a doubt.", "PBEsol": 0.886, "r²SCAN+rVV10": 0.894, "RPBE": 0.899}, {"member": "N", "note": "Its own record lists a doubt.", "PBEsol": 1.198, "r²SCAN+rVV10": 1.082, "RPBE": 0.962}, {"member": "O", "note": "Its own record lists a doubt.", "PBEsol": 0.879, "r²SCAN+rVV10": 0.843, "RPBE": 0.678}, {"member": "F", "note": "Its own record lists a doubt.", "PBEsol": 0.205, "r²SCAN+rVV10": 0.202, "RPBE": 0.266}, {"member": "Na", "note": "Its own record lists a doubt.", "PBEsol": 0.121, "r²SCAN+rVV10": 0.115, "RPBE": 0.115}, {"member": "Mg", "note": "Its own record lists a doubt.", "PBEsol": 0.288, "r²SCAN+rVV10": 0.279, "RPBE": 0.268}, {"member": "Al", "note": "Its own record lists a doubt.", "PBEsol": 0.321, "r²SCAN+rVV10": 0.31, "RPBE": 0.282}, {"member": "Si", "note": "Its own record lists a doubt.", "PBEsol": 0.346, "r²SCAN+rVV10": 0.313, "RPBE": 0.285}, {"member": "P", "note": "Its own record lists a doubt.", "PBEsol": 0.439, "r²SCAN+rVV10": 0.415, "RPBE": 0.364}, {"member": "S", "note": "Its own record lists a doubt.", "PBEsol": 0.288, "r²SCAN+rVV10": 0.254, "RPBE": 0.294}, {"member": "Cl", "note": "Its own record lists a doubt.", "PBEsol": 0.383, "r²SCAN+rVV10": 0.303, "RPBE": 0.201}, {"member": "Ti", "note": "Its own record lists a doubt.", "PBEsol": 0.403, "r²SCAN+rVV10": 0.425, "RPBE": 0.382}, {"member": "V", "note": "Its own record lists a doubt.", "PBEsol": 0.505, "r²SCAN+rVV10": 0.377, "RPBE": 0.465}, {"member": "Cr", "note": "Its own record lists a doubt.", "PBEsol": 0.422, "r²SCAN+rVV10": 0.39, "RPBE": 0.37}, {"member": "Mn", "note": "Its own record lists a doubt.", "PBEsol": 0.532, "r²SCAN+rVV10": 0.434, "RPBE": 0.431}, {"member": "Fe", "note": "Its own record lists a doubt.", "PBEsol": 0.68, "r²SCAN+rVV10": 0.706, "RPBE": 0.613}, {"member": "Co", "note": "Its own record lists a doubt.", "PBEsol": 0.67, "r²SCAN+rVV10": 0.66, "RPBE": 0.56}, {"member": "Ni", "note": "Its own record lists a doubt.", "PBEsol": 0.753, "r²SCAN+rVV10": 0.677, "RPBE": 0.656}, {"member": "Cu", "note": "Its own record lists a doubt.", "PBEsol": 0.666, "r²SCAN+rVV10": 0.654, "RPBE": 0.547}, {"member": "Zn", "note": "Its own record lists a doubt.", "PBEsol": 0.361, "r²SCAN+rVV10": 0.352, "RPBE": 0.27}, {"member": "Ga", "note": "Its own record lists a doubt.", "PBEsol": 0.262, "r²SCAN+rVV10": 0.252, "RPBE": 0.188}, {"member": "Ge", "note": "Its own record lists a doubt.", "PBEsol": 0.367, "r²SCAN+rVV10": 0.357, "RPBE": 0.294}, {"member": "Y", "note": "Its own record lists a doubt.", "PBEsol": 0.259, "r²SCAN+rVV10": 0.248, "RPBE": 0.239}, {"member": "Zr", "note": "Its own record lists a doubt.", "PBEsol": 0.533, "r²SCAN+rVV10": 0.534, "RPBE": 0.496}, {"member": "Nb", "note": "Its own record lists a doubt.", "PBEsol": 0.741, "r²SCAN+rVV10": 0.765, "RPBE": 0.684}, {"member": "Mo", "note": "Its own record lists a doubt.", "PBEsol": 0.862, "r²SCAN+rVV10": 0.799, "RPBE": 0.786}, {"member": "Ru", "note": "Its own record lists a doubt.", "PBEsol": 0.798, "r²SCAN+rVV10": 0.919, "RPBE": 0.735}, {"member": "Rh", "note": "Its own record lists a doubt.", "PBEsol": 0.809, "r²SCAN+rVV10": 0.771, "RPBE": 0.689}, {"member": "Pd", "note": "Its own record lists a doubt.", "PBEsol": 0.752, "r²SCAN+rVV10": 0.668, "RPBE": 0.576}, {"member": "Ag", "note": "Its own record lists a doubt.", "PBEsol": 0.521, "r²SCAN+rVV10": 0.463, "RPBE": 0.357}, {"member": "In", "note": "Its own record lists a doubt.", "PBEsol": 0.344, "r²SCAN+rVV10": 0.338, "RPBE": 0.241}, {"member": "Sn", "note": "Its own record lists a doubt.", "PBEsol": 0.465, "r²SCAN+rVV10": 0.463, "RPBE": 0.376}, {"member": "Sb", "note": "Its own record lists a doubt.", "PBEsol": 0.667, "r²SCAN+rVV10": 0.675, "RPBE": 0.58}, {"member": "Hf", "note": "Its own record lists a doubt.", "PBEsol": 0.636, "r²SCAN+rVV10": 0.65, "RPBE": 0.595}, {"member": "Ta", "note": "Its own record lists a doubt.", "PBEsol": 0.866, "r²SCAN+rVV10": 0.887, "RPBE": 0.799}, {"member": "Re", "note": "Its own record lists a doubt.", "PBEsol": 1.171, "r²SCAN+rVV10": 1.066, "RPBE": 1.046}, {"member": "Os", "note": "Its own record lists a doubt.", "PBEsol": 1.126, "r²SCAN+rVV10": 1.134, "RPBE": 1.006}, {"member": "Ir", "note": "Its own record lists a doubt.", "PBEsol": 1.075, "r²SCAN+rVV10": 1.062, "RPBE": 0.939}, {"member": "Pt", "note": "Its own record lists a doubt.", "PBEsol": 0.974, "r²SCAN+rVV10": 0.892, "RPBE": 0.764}, {"member": "Au", "note": "Its own record lists a doubt.", "PBEsol": 0.599, "r²SCAN+rVV10": 0.509, "RPBE": 0.384}, {"member": "Pb", "note": "Its own record lists a doubt.", "PBEsol": 0.375, "r²SCAN+rVV10": 0.352, "RPBE": 0.288}, {"member": "Bi", "note": "Its own record lists a doubt.", "PBEsol": 0.608, "r²SCAN+rVV10": 0.607, "RPBE": 0.522}], "agreement": {"margin": 0.02, "all methods": {"on_each_member's_sign": {"agree": 44, "disagree": 0}, "on_each_pair's_order": {"agree": 810, "disagree": 50, "too_close_to_tell": 86}}, "r²SCAN+rVV10 against PBEsol": {"on_each_member's_sign": {"agree": 44, "disagree": 0}, "on_each_pair's_order": {"agree": 864, "disagree": 17, "too_close_to_tell": 65}, "mean_difference": -0.023, "mean_absolute_difference_as_percent_of_the_mean_size": 6.5, "mean_absolute_difference_in_changes_between_members_as_percent_of_their_mean_size": 16.4}, "RPBE against PBEsol": {"on_each_member's_sign": {"agree": 44, "disagree": 0}, "on_each_pair's_order": {"agree": 833, "disagree": 35, "too_close_to_tell": 78}, "mean_difference": -0.0822, "mean_absolute_difference_as_percent_of_the_mean_size": 15.2, "mean_absolute_difference_in_changes_between_members_as_percent_of_their_mean_size": 23.9}}}, {"quantity": "barrier for hopping, in any other direction, in eV", "methods_and_checks": ["Plane-wave PAW in the DFT code. Sites and paths were searched on a learned potential that was corrected to each member's first method, and were converged in every semilocal one, while any hybrid's values are single points. A barrier for hopping is the highest saddle on the lowest route that was found from the adatom's lowest site to a copy of it, less that site's energy. On flat faces, mostly of metals, r²SCAN+rVV10's barriers have a median error of 26% against 87 measurements, which misses our mark of 20%."], "members": [{"member": "H", "note": "Its own record lists a doubt.", "PBEsol": 0.351, "r²SCAN+rVV10": 0.424, "RPBE": 0.415}, {"member": "B", "note": "Its own record lists a doubt.", "PBEsol": 1.097, "r²SCAN+rVV10": 1.029, "RPBE": 0.975}, {"member": "N", "note": "Its own record lists a doubt.", "PBEsol": 1.215, "r²SCAN+rVV10": 1.262, "RPBE": 1.334}, {"member": "O", "note": "Its own record lists a doubt.", "PBEsol": 1.192, "r²SCAN+rVV10": 1.177, "RPBE": 1.098}, {"member": "F", "note": "Its own record lists a doubt.", "PBEsol": 0.265, "r²SCAN+rVV10": 0.23, "RPBE": 0.365}, {"member": "Na", "note": "Its own record lists a doubt.", "PBEsol": 0.44, "r²SCAN+rVV10": 0.44, "RPBE": 0.412}, {"member": "Mg", "note": "Its own record lists a doubt.", "PBEsol": 1.164, "r²SCAN+rVV10": 1.173, "RPBE": 1.053}, {"member": "Al", "note": "Its own record lists a doubt.", "PBEsol": 1.369, "r²SCAN+rVV10": 1.336, "RPBE": 1.184}, {"member": "Si", "note": "Its own record lists a doubt.", "PBEsol": 1.218, "r²SCAN+rVV10": 1.117, "RPBE": 0.979}, {"member": "P", "note": "Its own record lists a doubt.", "PBEsol": 0.863, "r²SCAN+rVV10": 0.748, "RPBE": 0.623}, {"member": "S", "note": "Its own record lists a doubt.", "PBEsol": 0.32, "r²SCAN+rVV10": 0.313, "RPBE": 0.375}, {"member": "Ti", "note": "Its own record lists a doubt.", "PBEsol": 1.434, "r²SCAN+rVV10": 1.458, "RPBE": 1.27}, {"member": "V", "note": "Its own record lists a doubt.", "PBEsol": 1.449, "r²SCAN+rVV10": 1.276, "RPBE": 1.217}, {"member": "Cr", "note": "Its own record lists a doubt.", "PBEsol": 1.258, "r²SCAN+rVV10": 1.191, "RPBE": 1.047}, {"member": "Mn", "note": "Its own record lists a doubt.", "PBEsol": 1.376, "r²SCAN+rVV10": 1.247, "RPBE": 1.128}, {"member": "Fe", "note": "Its own record lists a doubt.", "PBEsol": 1.495, "r²SCAN+rVV10": 1.514, "RPBE": 1.259}, {"member": "Co", "note": "Its own record lists a doubt.", "PBEsol": 1.399, "r²SCAN+rVV10": 1.392, "RPBE": 1.137}, {"member": "Ni", "note": "Its own record lists a doubt.", "PBEsol": 1.42, "r²SCAN+rVV10": 1.34, "RPBE": 1.132}, {"member": "Cu", "note": "Its own record lists a doubt.", "PBEsol": 1.268, "r²SCAN+rVV10": 1.261, "RPBE": 0.971}, {"member": "Zn", "note": "Its own record lists a doubt.", "PBEsol": 1.051, "r²SCAN+rVV10": 1.074, "RPBE": 0.772}, {"member": "Ga", "note": "Its own record lists a doubt.", "PBEsol": 1.02, "r²SCAN+rVV10": 0.99, "RPBE": 0.754}, {"member": "Ge", "note": "Its own record lists a doubt.", "PBEsol": 1.068, "r²SCAN+rVV10": 0.975, "RPBE": 0.811}, {"member": "Y", "note": "Its own record lists a doubt.", "PBEsol": 1.443, "r²SCAN+rVV10": 1.439, "RPBE": 1.282}, {"member": "Zr", "note": "Its own record lists a doubt.", "PBEsol": 1.772, "r²SCAN+rVV10": 1.751, "RPBE": 1.553}, {"member": "Nb", "note": "Its own record lists a doubt.", "PBEsol": 1.955, "r²SCAN+rVV10": 1.94, "RPBE": 1.698}, {"member": "Mo", "note": "Its own record lists a doubt.", "PBEsol": 1.909, "r²SCAN+rVV10": 1.661, "RPBE": 1.552}, {"member": "Ru", "note": "Its own record lists a doubt.", "PBEsol": 1.7, "r²SCAN+rVV10": 1.644, "RPBE": 1.376}, {"member": "Rh", "note": "Its own record lists a doubt.", "PBEsol": 1.605, "r²SCAN+rVV10": 1.525, "RPBE": 1.271}, {"member": "Pd", "note": "Its own record lists a doubt.", "PBEsol": 1.424, "r²SCAN+rVV10": 1.356, "RPBE": 1.073}, {"member": "Ag", "note": "Its own record lists a doubt.", "PBEsol": 1.007, "r²SCAN+rVV10": 0.971, "RPBE": 0.671}, {"member": "In", "note": "Its own record lists a doubt.", "PBEsol": 0.993, "r²SCAN+rVV10": 0.976, "RPBE": 0.696}, {"member": "Sn", "note": "Its own record lists a doubt.", "PBEsol": 1.281, "r²SCAN+rVV10": 1.216, "RPBE": 1.009}, {"member": "Sb", "note": "Its own record lists a doubt.", "PBEsol": 1.383, "r²SCAN+rVV10": 1.293, "RPBE": 1.101}, {"member": "Hf", "note": "Its own record lists a doubt.", "PBEsol": 1.926, "r²SCAN+rVV10": 1.972, "RPBE": 1.715}, {"member": "Ta", "note": "Its own record lists a doubt.", "PBEsol": 2.186, "r²SCAN+rVV10": 2.204, "RPBE": 1.921}, {"member": "W", "note": "Its own record lists a doubt.", "PBEsol": 2.197, "r²SCAN+rVV10": 2.034, "RPBE": 1.842}, {"member": "Re", "note": "Its own record lists a doubt.", "PBEsol": 2.096, "r²SCAN+rVV10": 1.829, "RPBE": 1.706}, {"member": "Os", "note": "Its own record lists a doubt.", "PBEsol": 1.885, "r²SCAN+rVV10": 1.83, "RPBE": 1.521}, {"member": "Ir", "note": "Its own record lists a doubt.", "PBEsol": 1.707, "r²SCAN+rVV10": 1.599, "RPBE": 1.333}, {"member": "Pt", "note": "Its own record lists a doubt.", "PBEsol": 1.529, "r²SCAN+rVV10": 1.445, "RPBE": 1.139}, {"member": "Au", "note": "Its own record lists a doubt.", "PBEsol": 1.034, "r²SCAN+rVV10": 0.972, "RPBE": 0.639}, {"member": "Pb", "note": "Its own record lists a doubt.", "PBEsol": 1.145, "r²SCAN+rVV10": 1.075, "RPBE": 0.884}, {"member": "Bi", "note": "Its own record lists a doubt.", "PBEsol": 1.361, "r²SCAN+rVV10": 1.276, "RPBE": 1.087}], "agreement": {"margin": 0.02, "all methods": {"on_each_member's_sign": {"agree": 43, "disagree": 0}, "on_each_pair's_order": {"agree": 789, "disagree": 57, "too_close_to_tell": 57}}, "r²SCAN+rVV10 against PBEsol": {"on_each_member's_sign": {"agree": 43, "disagree": 0}, "on_each_pair's_order": {"agree": 832, "disagree": 17, "too_close_to_tell": 54}, "mean_difference": -0.0534, "mean_absolute_difference_as_percent_of_the_mean_size": 4.9, "mean_absolute_difference_in_changes_between_members_as_percent_of_their_mean_size": 15.1}, "RPBE against PBEsol": {"on_each_member's_sign": {"agree": 43, "disagree": 0}, "on_each_pair's_order": {"agree": 809, "disagree": 41, "too_close_to_tell": 53}, "mean_difference": -0.23, "mean_absolute_difference_as_percent_of_the_mean_size": 18.4, "mean_absolute_difference_in_changes_between_members_as_percent_of_their_mean_size": 27.0}}}, {"quantity": "adsorption energy, in eV", "methods_and_checks": ["Plane-wave PAW in the DFT code. Sites and paths were searched on a learned potential that was corrected to each member's first method, and were converged in every semilocal one, while any hybrid's values are single points. An adsorption energy is from the clean slab and the free atom, and is negative where the atom binds. Against 26 measured adsorption energies of metal atoms, nearly all on metals, r²SCAN+rVV10's median error is 26% (0.53 eV; always guessing the measured median gives 15%), and it binds too strongly in 21. That misses our mark of 10%."], "members": [{"member": "H", "note": "Its own record lists a doubt.", "PBEsol": -3.004, "r²SCAN+rVV10": -2.931, "RPBE": -2.676}, {"member": "B", "note": "Its own record lists a doubt.", "PBEsol": -7.559, "r²SCAN+rVV10": -7.243, "RPBE": -6.64}, {"member": "C", "note": "Its own record lists a doubt.", "PBEsol": -8.052, "r²SCAN+rVV10": -7.379, "RPBE": -6.995}, {"member": "N", "note": "Its own record lists a doubt.", "PBEsol": -6.272, "r²SCAN+rVV10": -5.525, "RPBE": -5.432}, {"member": "O", "note": "Its own record lists a doubt.", "PBEsol": -5.994, "r²SCAN+rVV10": -5.386, "RPBE": -5.065}, {"member": "F", "note": "Its own record lists a doubt.", "PBEsol": -4.264, "r²SCAN+rVV10": -3.974, "RPBE": -3.69}, {"member": "Na", "note": "Its own record lists a doubt.", "PBEsol": -2.743, "r²SCAN+rVV10": -2.812, "RPBE": -2.352}, {"member": "Mg", "note": "Its own record lists a doubt.", "PBEsol": -3.468, "r²SCAN+rVV10": -3.606, "RPBE": -2.797}, {"member": "Al", "note": "Its own record lists a doubt.", "PBEsol": -5.776, "r²SCAN+rVV10": -5.774, "RPBE": -4.877}, {"member": "Si", "note": "Its own record lists a doubt.", "PBEsol": -7.151, "r²SCAN+rVV10": -6.963, "RPBE": -6.091}, {"member": "P", "note": "Its own record lists a doubt.", "PBEsol": -6.567, "r²SCAN+rVV10": -6.181, "RPBE": -5.42}, {"member": "S", "note": "Its own record lists a doubt.", "PBEsol": -5.879, "r²SCAN+rVV10": -5.554, "RPBE": -4.89}, {"member": "Cl", "note": "Its own record lists a doubt.", "PBEsol": -3.884, "r²SCAN+rVV10": -3.765, "RPBE": -3.13}, {"member": "Ti", "note": "Its own record lists a doubt.", "PBEsol": -7.871, "r²SCAN+rVV10": -7.069, "RPBE": -6.658}, {"member": "V", "note": "Its own record lists a doubt.", "PBEsol": -6.754, "r²SCAN+rVV10": -5.853, "RPBE": -5.55}, {"member": "Cr", "note": "Its own record lists a doubt.", "PBEsol": -4.685, "r²SCAN+rVV10": -4.273, "RPBE": -3.702}, {"member": "Mn", "note": "Its own record lists a doubt.", "PBEsol": -5.051, "r²SCAN+rVV10": -4.699, "RPBE": -3.975}, {"member": "Fe", "note": "Its own record lists a doubt.", "PBEsol": -5.849, "r²SCAN+rVV10": -5.444, "RPBE": -4.596}, {"member": "Co", "note": "Its own record lists a doubt.", "PBEsol": -5.591, "r²SCAN+rVV10": -5.01, "RPBE": -4.232}, {"member": "Ni", "note": "Its own record lists a doubt.", "PBEsol": -5.575, "r²SCAN+rVV10": -4.912, "RPBE": -4.278}, {"member": "Cu", "note": "Its own record lists a doubt.", "PBEsol": -4.406, "r²SCAN+rVV10": -4.433, "RPBE": -3.378}, {"member": "Zn", "note": "Its own record lists a doubt.", "PBEsol": -2.78, "r²SCAN+rVV10": -2.896, "RPBE": -1.845}, {"member": "Ga", "note": "Its own record lists a doubt.", "PBEsol": -4.957, "r²SCAN+rVV10": -4.938, "RPBE": -3.919}, {"member": "Ge", "note": "Its own record lists a doubt.", "PBEsol": -6.369, "r²SCAN+rVV10": -6.209, "RPBE": -5.247}, {"member": "Y", "note": "Its own record lists a doubt.", "PBEsol": -7.667, "r²SCAN+rVV10": -7.535, "RPBE": -6.515}, {"member": "Zr", "note": "Its own record lists a doubt.", "PBEsol": -9.219, "r²SCAN+rVV10": -8.567, "RPBE": -7.862}, {"member": "Nb", "note": "Its own record lists a doubt.", "PBEsol": -8.805, "r²SCAN+rVV10": -8.037, "RPBE": -7.396}, {"member": "Mo", "note": "Its own record lists a doubt.", "PBEsol": -6.976, "r²SCAN+rVV10": -5.9, "RPBE": -5.491}, {"member": "Ru", "note": "Its own record lists a doubt.", "PBEsol": -6.965, "r²SCAN+rVV10": -6.147, "RPBE": -5.361}, {"member": "Rh", "note": "Its own record lists a doubt.", "PBEsol": -6.542, "r²SCAN+rVV10": -5.698, "RPBE": -5.002}, {"member": "Pd", "note": "Its own record lists a doubt.", "PBEsol": -4.883, "r²SCAN+rVV10": -4.849, "RPBE": -3.618}, {"member": "Ag", "note": "Its own record lists a doubt.", "PBEsol": -3.455, "r²SCAN+rVV10": -3.483, "RPBE": -2.423}, {"member": "In", "note": "Its own record lists a doubt.", "PBEsol": -4.51, "r²SCAN+rVV10": -4.535, "RPBE": -3.477}, {"member": "Sn", "note": "Its own record lists a doubt.", "PBEsol": -5.986, "r²SCAN+rVV10": -5.892, "RPBE": -4.867}, {"member": "Sb", "note": "Its own record lists a doubt.", "PBEsol": -5.934, "r²SCAN+rVV10": -5.692, "RPBE": -4.747}, {"member": "Hf", "note": "Its own record lists a doubt.", "PBEsol": -9.281, "r²SCAN+rVV10": -9.03, "RPBE": -7.888}, {"member": "Ta", "note": "Its own record lists a doubt.", "PBEsol": -9.884, "r²SCAN+rVV10": -9.363, "RPBE": -8.325}, {"member": "W", "note": "Its own record lists a doubt.", "PBEsol": -8.648, "r²SCAN+rVV10": -7.832, "RPBE": -7.126}, {"member": "Re", "note": "Its own record lists a doubt.", "PBEsol": -7.711, "r²SCAN+rVV10": -6.891, "RPBE": -6.019}, {"member": "Os", "note": "Its own record lists a doubt.", "PBEsol": -8.015, "r²SCAN+rVV10": -7.165, "RPBE": -6.277}, {"member": "Ir", "note": "Its own record lists a doubt.", "PBEsol": -7.646, "r²SCAN+rVV10": -6.842, "RPBE": -5.958}, {"member": "Pt", "note": "Its own record lists a doubt.", "PBEsol": -6.629, "r²SCAN+rVV10": -6.323, "RPBE": -5.177}, {"member": "Au", "note": "Its own record lists a doubt.", "PBEsol": -4.173, "r²SCAN+rVV10": -4.186, "RPBE": -2.963}, {"member": "Pb", "note": "Its own record lists a doubt.", "PBEsol": -5.489, "r²SCAN+rVV10": -5.345, "RPBE": -4.409}, {"member": "Bi", "note": "Its own record lists a doubt.", "PBEsol": -5.535, "r²SCAN+rVV10": -5.22, "RPBE": -4.373}], "agreement": {"margin": 0.02, "all methods": {"on_each_member's_sign": {"agree": 45, "disagree": 0}, "on_each_pair's_order": {"agree": 915, "disagree": 69, "too_close_to_tell": 6}}, "r²SCAN+rVV10 against PBEsol": {"on_each_member's_sign": {"agree": 45, "disagree": 0}, "on_each_pair's_order": {"agree": 938, "disagree": 46, "too_close_to_tell": 6}, "mean_difference": 0.38, "mean_absolute_difference_as_percent_of_the_mean_size": 6.5, "mean_absolute_difference_in_changes_between_members_as_percent_of_their_mean_size": 18.8}, "RPBE against PBEsol": {"on_each_member's_sign": {"agree": 45, "disagree": 0}, "on_each_pair's_order": {"agree": 945, "disagree": 36, "too_close_to_tell": 9}, "mean_difference": 1.15, "mean_absolute_difference_as_percent_of_the_mean_size": 18.9, "mean_absolute_difference_in_changes_between_members_as_percent_of_their_mean_size": 17.3}}}, {"quantity": "barrier for exchange with a surface atom, in eV", "methods_and_checks": ["Plane-wave PAW in the DFT code. Sites and paths were searched on a learned potential that was corrected to each member's first method, and were converged in every semilocal one, while any hybrid's values are single points. In an exchange the adatom takes a surface atom's place, and that atom becomes the adatom. On flat faces, mostly of metals, r²SCAN+rVV10's barriers have a median error of 26% against 87 measurements, which misses our mark of 20%."], "members": [{"member": "Mg", "note": "Its own record lists a doubt.", "PBEsol": 1.277, "r²SCAN+rVV10": 1.158, "RPBE": 1.037}, {"member": "Al", "note": "Its own record lists a doubt.", "PBEsol": 1.045, "r²SCAN+rVV10": 0.949, "RPBE": 0.839}, {"member": "Si", "note": "Its own record lists a doubt.", "PBEsol": 1.135, "r²SCAN+rVV10": 1.064, "RPBE": 0.922}, {"member": "Ti", "note": "Its own record lists a doubt.", "PBEsol": 0.898, "r²SCAN+rVV10": 0.842, "RPBE": 0.769}, {"member": "V", "note": "Its own record lists a doubt.", "PBEsol": 0.852, "r²SCAN+rVV10": 0.785, "RPBE": 0.676}, {"member": "Cr", "note": "Its own record lists a doubt.", "PBEsol": 0.985, "r²SCAN+rVV10": 1.055, "RPBE": 0.92}, {"member": "Mn", "note": "Its own record lists a doubt.", "PBEsol": 1.155, "r²SCAN+rVV10": 1.106, "RPBE": 1.042}, {"member": "Fe", "note": "Its own record lists a doubt.", "PBEsol": 1.225, "r²SCAN+rVV10": 1.167, "RPBE": 1.062}, {"member": "Co", "note": "Its own record lists a doubt.", "PBEsol": 1.232, "r²SCAN+rVV10": 1.158, "RPBE": 1.082}, {"member": "Ni", "note": "Its own record lists a doubt.", "PBEsol": 1.378, "r²SCAN+rVV10": 1.219, "RPBE": 1.177}, {"member": "Cu", "note": "Its own record lists a doubt.", "PBEsol": 1.425, "r²SCAN+rVV10": 1.31, "RPBE": 1.229}, {"member": "Zn", "note": "Its own record lists a doubt.", "PBEsol": 1.321, "r²SCAN+rVV10": 1.201, "RPBE": 1.118}, {"member": "Ga", "note": "Its own record lists a doubt.", "PBEsol": 1.213, "r²SCAN+rVV10": 1.107, "RPBE": 1.013}, {"member": "Ge", "note": "Its own record lists a doubt.", "PBEsol": 1.418, "r²SCAN+rVV10": 1.344, "RPBE": 1.207}, {"member": "Y", "note": "Its own record lists a doubt.", "PBEsol": 1.087, "r²SCAN+rVV10": 1.014, "RPBE": 0.946}, {"member": "Zr", "note": "Its own record lists a doubt.", "PBEsol": 0.98, "r²SCAN+rVV10": 0.94, "RPBE": 0.864}, {"member": "Nb", "note": "Its own record lists a doubt.", "PBEsol": 0.925, "r²SCAN+rVV10": 0.895, "RPBE": 0.817}, {"member": "Mo", "note": "Its own record lists a doubt.", "PBEsol": 0.933, "r²SCAN+rVV10": 0.89, "RPBE": 0.811}, {"member": "Ru", "note": "Its own record lists a doubt.", "PBEsol": 1.1, "r²SCAN+rVV10": 1.128, "RPBE": 0.971}, {"member": "Rh", "note": "Its own record lists a doubt.", "PBEsol": 1.31, "r²SCAN+rVV10": 1.248, "RPBE": 1.164}, {"member": "Pd", "note": "Its own record lists a doubt.", "PBEsol": 1.44, "r²SCAN+rVV10": 1.36, "RPBE": 1.269}, {"member": "Ag", "note": "Its own record lists a doubt.", "PBEsol": 1.46, "r²SCAN+rVV10": 1.347, "RPBE": 1.289}, {"member": "In", "note": "Its own record lists a doubt.", "PBEsol": 1.239, "r²SCAN+rVV10": 1.123, "RPBE": 1.063}, {"member": "Sn", "note": "Its own record lists a doubt.", "PBEsol": 1.364, "r²SCAN+rVV10": 1.268, "RPBE": 1.2}, {"member": "Sb", "note": "Its own record lists a doubt.", "PBEsol": 1.697, "r²SCAN+rVV10": 1.654, "RPBE": 1.472}, {"member": "Hf", "note": "Its own record lists a doubt.", "PBEsol": 0.961, "r²SCAN+rVV10": 0.916, "RPBE": 0.853}, {"member": "Ta", "note": "Its own record lists a doubt.", "PBEsol": 0.893, "r²SCAN+rVV10": 0.862, "RPBE": 0.791}, {"member": "W", "note": "Its own record lists a doubt.", "PBEsol": 0.894, "r²SCAN+rVV10": 0.85, "RPBE": 0.779}, {"member": "Re", "note": "Its own record lists a doubt.", "PBEsol": 0.914, "r²SCAN+rVV10": 0.852, "RPBE": 0.803}, {"member": "Os", "note": "Its own record lists a doubt.", "PBEsol": 0.949, "r²SCAN+rVV10": 0.886, "RPBE": 0.809}, {"member": "Ir", "note": "Its own record lists a doubt.", "PBEsol": 1.06, "r²SCAN+rVV10": 0.968, "RPBE": 0.922}, {"member": "Pt", "note": "Its own record lists a doubt.", "PBEsol": 1.281, "r²SCAN+rVV10": 1.188, "RPBE": 1.147}, {"member": "Au", "note": "Its own record lists a doubt.", "PBEsol": 1.384, "r²SCAN+rVV10": 1.273, "RPBE": 1.222}, {"member": "Pb", "note": "Its own record lists a doubt.", "PBEsol": 1.494, "r²SCAN+rVV10": 1.389, "RPBE": 1.317}, {"member": "Bi", "note": "Its own record lists a doubt.", "PBEsol": 1.646, "r²SCAN+rVV10": 1.557, "RPBE": 1.437}], "agreement": {"margin": 0.02, "all methods": {"on_each_member's_sign": {"agree": 35, "disagree": 0}, "on_each_pair's_order": {"agree": 532, "disagree": 15, "too_close_to_tell": 48}}, "r²SCAN+rVV10 against PBEsol": {"on_each_member's_sign": {"agree": 35, "disagree": 0}, "on_each_pair's_order": {"agree": 545, "disagree": 7, "too_close_to_tell": 43}, "mean_difference": -0.0713, "mean_absolute_difference_as_percent_of_the_mean_size": 6.5, "mean_absolute_difference_in_changes_between_members_as_percent_of_their_mean_size": 17.3}, "RPBE against PBEsol": {"on_each_member's_sign": {"agree": 35, "disagree": 0}, "on_each_pair's_order": {"agree": 542, "disagree": 9, "too_close_to_tell": 44}, "mean_difference": -0.158, "mean_absolute_difference_as_percent_of_the_mean_size": 13.3, "mean_absolute_difference_in_changes_between_members_as_percent_of_their_mean_size": 18.3}}}]}